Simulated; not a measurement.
{"formula": "Zn3P2", "space_group": "P4_2/nmc", "property": "relaxed structure and ground state", "method": {"name": "rVV10", "program": "VASP 6.6.1", "in_general": "The crystal is relaxed with density functional theory in VASP, a plane-wave PAW code, using rVV10, a nonlocal van der Waals functional, with spin. DFT starts from a learned potential's guess (PET-MAD or PET-OMat) where that lies near the starting structure, and from the starting structure too where the guess goes far. A few collinear magnetic orders are tried wherever a moment survives, and the relaxation keeps the starting symmetry unless such an order lowers it. All this is at 0 K, for perfectly ordered crystals, without zero-point energy, spin–orbit coupling or a Hubbard U. VASP gives the energies, forces and stresses, and our own optimiser moves the atoms and the cell, with the stress corrected for the finite cutoff."}, "values": {"volume_Å3_per_atom": 19.28, "density_g_per_cm3": 4.45, "formation_energy_eV_per_atom": -0.193, "band_gap_eV": 0.3, "least_direct_gap_eV": 0.3, "magnetic_order": "none"}, "structure": {"origin_choice": 2, "cell": {"a": 8.174, "c": 11.543}, "sites": [["Zn", "8g", 0.25, 0.0392, 0.1393], ["Zn", "8g", 0.25, 0.5035, 0.4054], ["Zn", "8g", 0.25, 0.5383, 0.852], ["P", "4c", 0.75, 0.25, 0.0076], ["P", "4d", 0.25, 0.25, 0.4989], ["P", "8f", 0.0052, 0.9948, 0.25]], "relaxed_in": "rVV10", "starting_structure": "a measured one from the Crystallography Open Database", "before_relaxation": {"space_group": "P4_2/nmc", "origin_choice": 2, "cell": {"a": 8.078, "c": 11.397}, "sites": [["Zn", "8g", 0.25, 0.0325, 0.1334], ["Zn", "8g", 0.25, 0.5033, 0.3962], ["Zn", "8g", 0.25, 0.5324, 0.8568], ["P", "4c", 0.75, 0.25, 0.0029], ["P", "4d", 0.25, 0.25, 0.4943], ["P", "8f", 0.0043, 0.9957, 0.25]]}}, "measured": ["Measured at an unlisted temperature: a = 8.078 Å and c = 11.397 Å (Zhurnal Strukturnoi Khimii 45, 889, 2004; COD 1539991). The relaxed volume is 3.7% larger. In the measured cell, the relaxed fractional coordinates put every atom within 0.11 Å of its measured place."], "notes_on_the_results": {"notes": ["Relaxed Zn₃P₂: space group P4_2/nmc, 40 atoms in the primitive cell, 19.28 Å³ per atom, 4.45 g/cm³", "Neighbours: Zn1 has 4 P (1 at 2.37, 2 at 2.40 and 1 at 2.91 Å) [ZnP₄ tetrahedron, uneven bonds, angles 101 to 118°]. Zn2 has 4 P (2 at 2.34 and 2 at 2.69 Å, the nearest two 122° apart) [ZnP₄ tetrahedron, uneven bonds, angles 96 to 122°]. Zn3 has 4 P (1 at 2.37, 2 at 2.42 and 1 at 2.90 Å) [ZnP₄ tetrahedron, uneven bonds, angles 99 to 119°]. P1 has 6 Zn (2 at 2.34, 2 at 2.37 and 2 at 2.91 Å). P2 has 6 Zn (2 at 2.34, 2 at 2.37 and 2 at 2.90 Å). P3 has 6 Zn (2 at 2.40, 2 at 2.42 and 2 at 2.69 Å). The shortest Zn–Zn distance is 3.09 Å.", "Formation energy: −0.193 eV per atom, from hcp Zn (space group P6_3/mmc) and black P (space group Cmce; measured enthalpies usually start from red P or else from white P, which lies higher).", "Magnetism: no moments survive from a start with parallel spins.", "Band gap (rVV10): 0.30 eV, direct, at Γ."]}, "run_times": {"this_calculation": ["The learned potential PET-MAD, first guess at the structure, which DFT may not use (40 atoms): 10 s on 4 vCPUs (AMD EPYC).", "VASP, rVV10 single point, 3 runs (40 atoms): from 2.9 min (8 k-points, spin-polarised, light settings) to 6.1 min (32 k-points) on 32 vCPUs, summing to 13 min.", "The learned potential PET-OMat, finite-difference Hessian to precondition DFT's relaxation (40 atoms): 11 s on 4 vCPUs (Intel Xeon).", "VASP, rVV10 relaxation (40 atoms, 18 k-points, 8 steps): 19 min on 32 vCPUs (AMD EPYC).", "VASP, rVV10 single point with band energies (40 atoms, 36 k-points, bands at 48 k-points): 19 min on 32 vCPUs (Intel Xeon).", "Together these used 27 vCPU-hours."]}}